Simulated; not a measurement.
{"material": "CuTe on 4H-SiC(000-1)", "family": "contacts to silicon carbide", "design": {"semiconductor": "4H-SiC", "face": "(000-1)", "contact": "CuTe"}, "name": "CuTe on 4H-SiC(000-1)", "semiconductor": "4H-SiC", "semiconductor_face": "(000-1)", "contact": "CuTe", "contact_structure": "relaxed from COD 1526237", "contact_space_group": "Pmmn", "spin": "none, so any magnetic order is left out", "terminating_element": null, "segregated_element": null, "method": "Periodic cells of alternating semiconductor and contact, each with two interfaces and its own orientation of the contact, which takes the strain. The learned potential PET-MAD chose each cell's endings and arrangement. Our DFT code then relaxed all but the semiconductor's middle in r²SCAN (with that build's own PAW datasets, at 480 eV). That build's own runs of the bulk crystals set its energies and levels against tables of the crystals' lattices, energies of formation and HSE06 band edges. Those tables and the comparison with measurements were made beforehand, with older builds of our DFT code. The potential searched the cell twice, on slabs with 6 and with 12 Å of the contact, and the first structure was kept unless the second was over 0.02 J/m² lower by that potential. A barrier joins r²SCAN's Fermi level to the bulk's HSE06 band edges through the electrostatic potential in that middle, with spin–orbit coupling in the valence edge. It is the named face's, and the interface energy is the mean of that face's and the opposite one's. The interface energy is against the bulk semiconductor and the strained contact, whose strain energy is the learned potential's, at the chemical potentials given, which are in the middle of any range that is left free, and against the pure element for any added atoms. That with no reservoir has each cell at the potentials that favour it least, of those that the two crystals allow. A relaxation has settled once its forces are under 0.12 eV/Å and the next step promises under 0.03 eV, or once they are under 0.35 eV/Å and two steps have gained under 0.03 eV.", "check_against_measurements": {"summary": "This method failed its comparison with measurements on such contacts. Against 8 published barriers of cleanly laid or reacted contacts on bare 6H-SiC, it was 0.39 eV off (root mean square), and 0.18 eV too high on average. Seven more, on oxygen-covered 3C-SiC, were 0.71 eV too low. Over all 15, the difference between two contacts was 0.51 eV off, which is worse than the 0.41 eV of predicting none, and had the right sign in only 12 of 23 pairs that differ by 0.2 eV or more. Most compounds, and interface energies, are unchecked. The calculated gaps are 0.11 to 0.14 eV under the measured ones in Hara's thesis (Kyoto University). So these values are this method's, and aren't known to be a real contact's.", "properties": {}}, "notes": ["with one cell, the barrier is that of the arrangement found, and another search could give a different one", "on this polar face the barrier is rough, as the potential's slope in the semiconductor's middle is followed in a straight line to the face", "every interface is clean and at 0 K; the search lets the outer 3 to 4 Å of each crystal mix, which for a reactive metal can take up most or all of the contact, as that may be only 11 Å thick", "the search is short and can miss the lowest arrangement, and the barriers have no image lowering or band bending", "the k-mesh is shifted to leave out the zone's centre, so states at a band's very edge aren't sampled; a negative barrier means that the Fermi level lies in the band, and its size is rough", "VASP supplied the band edges' small steps from the k-mesh to the true extrema, and the spin–orbit shift", "the search could add or remove outer atoms, so the element that meets the contact needn't be the one that usually ends this face"], "caution": "Some of these results are doubtful; see the notes after them.", "electron_barrier_eV": 1.89, "hole_barrier_eV": 1.25, "hse06_band_gap_eV": 3.14, "interface_energy_J_per_m2": 1.62, "interface_energy_with_no_reservoir_J_per_m2": 1.83, "values_are": "means over the cells", "cells_without_a_result": 0, "barrier_standard_error_eV": 0.27, "barrier_standard_error_is": "from the 0.27 eV by which such a contact's cells usually scatter", "chemical_potentials_against_the_elements_eV": {"Si": -0.36, "C": -0.36, "Cu": -0.08, "Te": -0.08}, "cells": [{"contact_face": "(100)", "contact_strains_percent": [1.4, -4.3], "area_angstrom2": 57.4, "formula": "C56Cu17Si60Te18", "electron_barrier_eV": 1.89, "hole_barrier_eV": 1.25, "interface_energy_J_per_m2": 1.62, "rough_electron_barrier_at_the_opposite_face_eV": 0.9, "k_mesh": [4, 4, 1], "largest_force_eV_per_angstrom": 0.06, "relaxation_settled": true, "thickest_mixed_layer_angstrom": 0.0, "contact_atoms": 35, "contact_atoms_over_3.6_angstrom_from_the_semiconductors": 22, "structure_from_the_learned_potential": {"lattice_angstrom": [[6.152, 5.327, 0.0], [-7.689, 2.664, 0.0], [1.128, 0.898, 36.241]], "species": ["Cu", "Te", "Cu", "Te", "Cu", "Te", "Te", "Te", "Cu", "Cu", "Te", "Si", "Si", "Si", "Si", "Si", "Si", "Si", "C", "C", "C", "C", "C", "C", "C", "Si", "Si", "Si", "Si", "Si", "Si", "Si", "C", "C", "C", "C", "C", "C", "C", "Si", "Si", "Si", "Si", "Si", "Si", "Si", "C", "C", "C", "C", "C", "C", "C", "Si", "Si", "Si", "Si", "Si", "Si", "Si", "C", "C", "C", "C", "C", "C", "C", "Si", "Si", "Si", "Si", "Si", "Si", "Si", "C", "C", "C", "C", "C", "C", "C", "Si", "Si", "Si", "Si", "Si", "Si", "Si", "C", "C", "C", "C", "C", "C", "C", "Si", "Si", "Si", "Si", "Si", "Si", "Si", "C", "C", "C", "C", "C", "C", "C", "Si", "Si", "Si", "Si", "Si", "Si", "Si", "C", "C", "C", "C", "C", "C", "C", "Si", "Si", "Si", "Cu", "Si", "Cu", "Te", "Te", "Cu", "Te", "Te", "Cu", "Te", "Cu", "Te", "Cu", "Cu", "Cu", "Te", "Te", "Cu", "Cu", "Te", "Te", "Cu", "Cu", "Te", "Te"], "cartesian_positions_angstrom": [[-5.416, 3.228, -16.113], [-0.29, 0.318, -15.861], [-2.136, 5.7, -15.454], [2.975, 2.895, -15.398], [-0.112, 7.026, -14.373], [-0.683, 5.009, -12.968], [-4.405, 2.912, -12.93], [3.06, 4.974, -12.815], [-3.244, 5.372, -12.848], [1.977, 2.588, -12.73], [-0.376, 1.499, -12.561], [-3.086, 5.347, -10.478], [-0.046, 5.334, -10.435], [-4.606, 2.663, -10.405], [1.578, 2.671, -10.406], [-1.478, 2.607, -10.356], [-0.016, 0.079, -10.344], [3.07, 5.299, -10.313], [-3.036, 3.547, -9.849], [1.509, 6.21, -9.821], [-1.558, 6.257, -9.832], [0.023, 3.562, -9.79], [-6.133, 3.56, -9.762], [3.095, 3.533, -9.724], [-1.565, 0.877, -9.682], [-3.064, 3.554, -7.898], [1.524, 6.217, -7.884], [-1.548, 6.229, -7.892], [0.012, 3.559, -7.873], [-6.144, 3.556, -7.86], [3.084, 3.541, -7.848], [-1.546, 0.886, -7.811], [-1.534, 4.448, -7.284], [-0.007, 7.103, -7.267], [-3.092, 1.784, -7.262], [1.543, 4.445, -7.26], [-4.6, 4.43, -7.257], [0.004, 1.784, -7.251], [4.615, 4.435, -7.236], [0.004, 1.781, -5.346], [1.539, 4.444, -5.352], [-4.608, 4.436, -5.35], [4.616, 4.437, -5.34], [-3.083, 1.782, -5.351], [-1.537, 4.444, -5.362], [-0.003, 7.103, -5.355], [-6.15, 3.551, -4.728], [3.074, 3.55, -4.726], [-3.071, 3.554, -4.727], [-1.536, 6.214, -4.725], [-1.54, 0.892, -4.728], [-0.0, 3.557, -4.729], [1.536, 6.218, -4.727], [-6.152, 3.552, -2.832], [3.076, 3.552, -2.832], [-3.076, 3.552, -2.832], [-1.538, 6.215, -2.832], [-1.538, 0.888, -2.832], [0.0, 3.552, -2.832], [1.538, 6.215, -2.832], [-4.614, 2.664, -2.209], [-3.076, 5.327, -2.209], [-1.538, 2.664, -2.209], [0.0, 5.327, -2.209], [0.0, 0.0, -2.209], [1.538, 2.664, -2.209], [3.076, 5.327, -2.209], [-4.614, 2.664, -0.315], [-3.076, 5.327, -0.315], [-1.538, 2.664, -0.315], [0.0, 5.327, -0.315], [0.0, 0.0, -0.315], [1.538, 2.664, -0.315], [3.076, 5.327, -0.315], [-6.152, 3.552, 0.315], [3.076, 3.552, 0.315], [-3.076, 3.552, 0.315], [-1.538, 6.215, 0.315], [-1.538, 0.888, 0.315], [0.0, 3.552, 0.315], [1.538, 6.215, 0.315], [-6.152, 3.552, 2.203], [3.076, 3.552, 2.203], [-3.076, 3.552, 2.203], [-1.538, 6.215, 2.203], [-1.538, 0.888, 2.203], [0.0, 3.552, 2.203], [1.538, 6.215, 2.203], [0.0, 1.776, 2.826], [1.538, 4.44, 2.826], [-4.614, 4.44, 2.826], [4.614, 4.44, 2.826], [-3.076, 1.776, 2.826], [-1.538, 4.44, 2.826], [0.0, 7.103, 2.826], [-0.004, 1.769, 4.72], [1.546, 4.444, 4.727], [-4.616, 4.451, 4.718], [4.611, 4.437, 4.734], [-3.08, 1.762, 4.728], [-1.539, 4.447, 4.711], [0.006, 7.099, 4.732], [-6.145, 3.553, 5.352], [3.076, 3.553, 5.385], [-3.081, 3.552, 5.306], [-1.534, 6.22, 5.379], [-1.534, 0.877, 5.354], [0.002, 3.557, 5.316], [1.527, 6.206, 5.386], [-0.029, 3.542, 7.182], [-3.064, 3.532, 7.172], [-6.121, 3.555, 7.238], [-1.537, 6.212, 7.284], [-1.568, 0.888, 7.273], [3.079, 3.588, 7.316], [1.547, 6.184, 7.319], [-1.542, 2.663, 7.765], [0.027, 0.024, 7.855], [1.516, 2.668, 7.84], [-3.073, 5.3, 7.847], [-4.595, 2.657, 7.85], [3.075, 5.344, 7.916], [-0.029, 5.296, 7.93], [1.073, 2.783, 9.65], [-2.899, 4.799, 9.655], [-4.109, 2.719, 9.698], [-1.613, 2.599, 9.749], [-0.415, 4.74, 9.75], [3.155, 5.841, 9.875], [0.237, 0.34, 10.069], [3.111, 3.51, 11.106], [-5.039, 2.472, 11.86], [0.356, 5.302, 12.127], [-2.395, 2.068, 12.217], [-1.766, 4.407, 13.225], [-6.452, 3.547, 13.84], [-3.886, 3.521, 14.064], [-3.522, 6.157, 14.303], [-0.928, 6.432, 14.377], [-5.166, 2.023, 15.692], [-2.026, 4.533, 15.844], [0.546, 4.76, 15.736], [-2.58, 2.036, 15.807], [-3.885, 3.576, 17.484], [-0.768, 6.255, 17.439], [-3.446, 6.212, 17.308], [-6.541, 3.562, 17.432], [-5.254, 2.023, 19.199], [-2.125, 4.795, 19.19], [0.399, 4.878, 19.417], [-2.686, 2.236, 19.452]]}, "structure_relaxed_in_r2scan": {"lattice_angstrom": [[6.152, 5.327, 0.0], [-7.689, 2.664, 0.0], [1.18, 1.13, 36.322]], "species": ["Cu", "Te", "Cu", "Te", "Cu", "Te", "Te", "Te", "Cu", "Cu", "Te", "Si", "Si", "Si", "Si", "Si", "Si", "Si", "C", "C", "C", "C", "C", "C", "C", "Si", "Si", "Si", "Si", "Si", "Si", "Si", "C", "C", "C", "C", "C", "C", "C", "Si", "Si", "Si", "Si", "Si", "Si", "Si", "C", "C", "C", "C", "C", "C", "C", "Si", "Si", "Si", "Si", "Si", "Si", "Si", "C", "C", "C", "C", "C", "C", "C", "Si", "Si", "Si", "Si", "Si", "Si", "Si", "C", "C", "C", "C", "C", "C", "C", "Si", "Si", "Si", "Si", "Si", "Si", "Si", "C", "C", "C", "C", "C", "C", "C", "Si", "Si", "Si", "Si", "Si", "Si", "Si", "C", "C", "C", "C", "C", "C", "C", "Si", "Si", "Si", "Si", "Si", "Si", "Si", "C", "C", "C", "C", "C", "C", "C", "Si", "Si", "Si", "Cu", "Si", "Cu", "Te", "Te", "Cu", "Te", "Te", "Cu", "Te", "Cu", "Te", "Cu", "Cu", "Cu", "Te", "Te", "Cu", "Cu", "Te", "Te", "Cu", "Cu", "Te", "Te"], "cartesian_positions_angstrom": [[-5.636, 3.335, -16.375], [-0.406, 0.189, -15.908], [-2.237, 5.625, -15.325], [2.857, 2.854, -15.342], [0.15, 6.939, -14.59], [-0.606, 5.096, -12.977], [-4.427, 2.948, -12.904], [3.136, 4.943, -12.811], [-3.192, 5.344, -12.827], [1.941, 2.607, -12.761], [-0.413, 1.541, -12.581], [-3.081, 5.342, -10.481], [-0.039, 5.34, -10.431], [-4.606, 2.672, -10.404], [1.571, 2.682, -10.43], [-1.483, 2.614, -10.351], [-0.009, 0.075, -10.357], [3.082, 5.297, -10.314], [-3.039, 3.547, -9.826], [1.523, 6.212, -9.811], [-1.552, 6.257, -9.819], [0.019, 3.568, -9.78], [-6.134, 3.569, -9.762], [3.093, 3.536, -9.725], [-1.557, 0.877, -9.679], [-3.059, 3.555, -7.896], [1.528, 6.217, -7.884], [-1.546, 6.234, -7.892], [0.012, 3.562, -7.878], [-6.145, 3.56, -7.87], [3.085, 3.542, -7.854], [-1.545, 0.885, -7.818], [-1.532, 4.452, -7.272], [-0.004, 7.107, -7.262], [-3.087, 1.784, -7.252], [1.545, 4.445, -7.252], [-4.6, 4.432, -7.253], [0.005, 1.786, -7.247], [4.616, 4.436, -7.229], [0.004, 1.782, -5.349], [1.54, 4.443, -5.351], [-4.608, 4.436, -5.352], [4.617, 4.437, -5.341], [-3.081, 1.781, -5.351], [-1.536, 4.445, -5.36], [-0.001, 7.105, -5.356], [-6.149, 3.552, -4.727], [3.076, 3.55, -4.725], [-3.071, 3.554, -4.726], [-1.535, 6.216, -4.724], [-1.538, 0.891, -4.728], [0.0, 3.556, -4.728], [1.536, 6.218, -4.726], [-6.152, 3.552, -2.832], [3.076, 3.552, -2.832], [-3.076, 3.552, -2.832], [-1.538, 6.215, -2.832], [-1.538, 0.888, -2.832], [0.0, 3.552, -2.832], [1.538, 6.215, -2.832], [-4.614, 2.664, -2.209], [-3.076, 5.327, -2.209], [-1.538, 2.664, -2.209], [0.0, 5.327, -2.209], [0.0, 0.0, -2.209], [1.538, 2.664, -2.209], [3.076, 5.327, -2.209], [-4.614, 2.664, -0.315], [-3.076, 5.327, -0.315], [-1.538, 2.664, -0.315], [0.0, 5.327, -0.315], [0.0, 0.0, -0.315], [1.538, 2.664, -0.315], [3.076, 5.327, -0.315], [-6.152, 3.552, 0.315], [3.076, 3.552, 0.315], [-3.076, 3.552, 0.315], [-1.538, 6.215, 0.315], [-1.538, 0.888, 0.315], [0.0, 3.552, 0.315], [1.538, 6.215, 0.315], [-6.152, 3.552, 2.203], [3.076, 3.552, 2.203], [-3.076, 3.552, 2.203], [-1.538, 6.215, 2.203], [-1.538, 0.888, 2.203], [0.0, 3.552, 2.203], [1.538, 6.215, 2.203], [0.0, 1.776, 2.826], [1.538, 4.44, 2.826], [-4.614, 4.44, 2.826], [4.614, 4.44, 2.826], [-3.076, 1.776, 2.826], [-1.538, 4.44, 2.826], [0.0, 7.103, 2.826], [-0.004, 1.769, 4.721], [1.548, 4.443, 4.726], [-4.616, 4.448, 4.719], [4.61, 4.436, 4.734], [-3.083, 1.761, 4.725], [-1.539, 4.445, 4.713], [0.003, 7.099, 4.732], [-6.148, 3.551, 5.351], [3.076, 3.549, 5.381], [-3.08, 3.55, 5.302], [-1.536, 6.219, 5.375], [-1.536, 0.878, 5.346], [0.004, 3.557, 5.315], [1.524, 6.206, 5.377], [-0.027, 3.542, 7.179], [-3.066, 3.528, 7.163], [-6.12, 3.552, 7.239], [-1.541, 6.207, 7.282], [-1.569, 0.892, 7.257], [3.078, 3.579, 7.31], [1.548, 6.189, 7.306], [-1.541, 2.662, 7.751], [0.02, 0.022, 7.849], [1.514, 2.668, 7.845], [-3.076, 5.291, 7.848], [-4.593, 2.658, 7.845], [3.077, 5.342, 7.881], [-0.024, 5.295, 7.929], [1.074, 2.778, 9.648], [-2.894, 4.778, 9.648], [-4.11, 2.679, 9.692], [-1.604, 2.61, 9.749], [-0.413, 4.761, 9.741], [3.138, 5.826, 9.855], [0.172, 0.351, 10.028], [3.161, 3.526, 11.098], [-4.981, 2.428, 11.845], [0.393, 5.289, 12.109], [-2.308, 2.102, 12.218], [-1.646, 4.359, 13.284], [-6.379, 3.529, 13.822], [-3.806, 3.506, 13.994], [-3.522, 6.111, 14.329], [-0.968, 6.454, 14.352], [-5.154, 2.021, 15.642], [-2.014, 4.504, 15.862], [0.541, 4.789, 15.701], [-2.612, 2.02, 15.894], [-3.852, 3.525, 17.597], [-0.755, 6.206, 17.515], [-3.433, 6.131, 17.345], [-6.526, 3.503, 17.399], [-5.332, 2.142, 19.287], [-2.149, 4.868, 19.33], [0.335, 4.996, 19.646], [-2.832, 2.39, 19.851]]}}], "notes_on_the_results": {"notes": ["the search could add or remove atoms at the chemical potentials given, as if from a reservoir, and the interface energy includes what that gained; had the two crystals been their only source, with pure elements left over, the same cells would give 1.83 J/m², or less if those elements reacted in turn", "the learned potential has this contact's own cell up to 4% from r²SCAN's, so its choice of cells, and the strain energy that the interface energy rests on, are less sure"]}, "run_times": ["structure search with the learned potential PET-MAD, 2 runs (162 to 193 atoms): 758 to 942 s each on 16 vCPUs (AMD EPYC).", "structure search with the learned potential PET-MAD (151 atoms): 722 s on 16 vCPUs (AMD EPYC).", "r²SCAN relaxation of a contact's cell in our DFT code (151 atoms): 135 s on 16 vCPUs (Intel Xeon).", "r²SCAN single point of a contact's cell in our DFT code (151 atoms): 78 s on 16 vCPUs (AMD EPYC).", "r²SCAN single point of the bulk semiconductor in our DFT code (8 atoms): 3 s on 16 vCPUs (AMD EPYC).", "r²SCAN single points of the bulk references in our DFT code, 4 runs (1 to 8 atoms): 4 to 28 s each on 8 vCPUs (AMD EPYC, Intel Xeon).", "r²SCAN single points of the bulk references in our DFT code, 2 runs (2 to 3 atoms): 4 to 6 s each on 16 vCPUs (AMD EPYC)."]}